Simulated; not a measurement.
{"material": "amorphous La₀.₉Ti₀.₁O₁.₅₅ on GaN", "family": "amorphous insulators on GaN and silicon carbide", "design": {"channel": "GaN", "host": "La", "guest": "Ti", "share": 0.1, "nitrogen": 0}, "what": "one periodic stack of amorphous La₀.₉Ti₀.₁O₁.₅₅ and GaN(0001), with two interfaces", "formula": "Ga120La34Ti4H18N120O68", "method": "Quenched from the melt with the learned potential PET-MAD, and partly relaxed in r²SCAN with the channel's inner planes held. The barriers use this stack's line-up, HSE06 edges for the channel, and dielectric-dependent PBE0 edges for the vibrating glass. The channel is two mirrored halves, whose backs are capped with hydrogen and face each other across a gap.", "check_against_measurements": {"summary": "Barriers for holes were compared with 18 photoemission values from three groups, mostly of simple oxides on GaN. A change of insulator within one group's values was 0.63 eV off, against 1.03 eV for predicting no change, but among the metal oxides alone it was hardly better than predicting no change. Barriers for electrons failed the same check (1.6 eV off, no better than no change), and oxynitrides, the interface's own dipole and the other properties are unchecked.", "properties": {"barrier for holes": {"bar": "missed, with an error in a change of 0.63 eV, where 0.5 was allowed and predicting no change gives 1.03", "least_change_taken_as_resolved": "0.65 eV"}}, "failed": {"barrier for electrons": "an error in a change of 1.63 eV, against a bar of 0.50 and 1.60 for predicting no change"}}, "known_limit": "Against 12 measured cases on GaN and SiC, ten of this method's conduction edges were within about 0.8 eV, as often high as low. MgO's was about 3 eV too low, and that of an oxide of Al and Ti 1.5 eV too high. So a change in the barrier for electrons between insulators was no better than predicting none.", "caveats": ["By our own rule, a cell is partly crystallised if its cations' strongest Bragg peak is over half a perfect crystal's. Glassy ones have 0.15 to 0.4 of it, and some lie between.", "The hybrid's gaps of these glasses can miss those of real films by about 2 eV either way. Silica's is 9.9 eV against a measured 8.9 (Afanas'ev and Stesmans, 2000), and MgO's barriers on GaN are 2.3 eV for holes and 0.1 for electrons, against a measured 1.2 and 2.8 (Supardan and colleagues, 2019)."], "against_photoemission": "This very pair wasn't compared. In the check's La₂O₃ on GaN, the barrier for holes is 0.97 eV below one group's measured value. This design may miss by another amount.", "quench_ps": 13.8, "partly_crystallised": false, "strongest_bragg_peak_of_the_cations": 0.459, "barriers_ev": {"electrons": 2.029, "holes": -0.067}, "r2scan_gap_at_one_k_point_ev": 1.905, "largest_force_left_ev_angstrom": 0.108, "structure_from_learned_potential": {"lattice_angstrom": [[9.567, 5.524, 0.0], [-9.567, 5.524, 0.0], [0.0, 0.0, 47.315]], "sites_fractional": [["Ga", 0.9981, 0.5107, 0.5928], ["Ga", 0.1653, 0.8505, 0.5897], ["Ga", 0.0156, 0.0019, 0.5904], ["Ga", 0.1596, 0.3334, 0.5936], ["Ga", 0.3285, 0.6714, 0.5936], ["Ga", 0.3172, 0.1557, 0.5904], ["Ga", 0.4934, 0.4978, 0.5962], ["Ga", 0.6624, 0.8319, 0.5956], ["Ga", 0.5006, 0.9994, 0.5938], ["Ga", 0.6684, 0.3344, 0.5947], ["Ga", 0.83, 0.6661, 0.5949], ["Ga", 0.834, 0.1668, 0.5845], ["N", 0.1663, 0.6785, 0.5797], ["N", 0.3401, 0.0035, 0.578], ["N", 0.1654, 0.1759, 0.5767], ["N", 0.3276, 0.5019, 0.5811], ["N", 0.5004, 0.8338, 0.5797], ["N", 0.4936, 0.3275, 0.5821], ["N", 0.662, 0.6658, 0.5813], ["N", 0.8381, 0.9984, 0.5821], ["N", 0.6653, 0.1655, 0.5792], ["N", 0.8278, 0.5013, 0.5793], ["N", 0.9909, 0.8276, 0.5773], ["N", 0.9971, 0.3397, 0.579], ["Ga", 0.1672, 0.6681, 0.5381], ["Ga", 0.3348, 0.0003, 0.5369], ["Ga", 0.1669, 0.1686, 0.5365], ["Ga", 0.3335, 0.5005, 0.5391], ["Ga", 0.4999, 0.833, 0.5385], ["Ga", 0.4997, 0.3336, 0.5392], ["Ga", 0.6661, 0.6661, 0.5394], ["Ga", 0.8332, 0.9968, 0.5376], ["Ga", 0.6639, 0.1668, 0.5373], ["Ga", 0.8325, 0.5006, 0.5384], ["Ga", 0.998, 0.831, 0.5368], ["Ga", 0.0023, 0.3365, 0.5372], ["N", 0.0, 0.5, 0.5246], ["N", 0.1667, 0.8333, 0.5246], ["N", 0.0, 0.0, 0.5246], ["N", 0.1667, 0.3333, 0.5246], ["N", 0.3333, 0.6667, 0.5246], ["N", 0.3333, 0.1667, 0.5246], ["N", 0.5, 0.5, 0.5246], ["N", 0.6667, 0.8333, 0.5246], ["N", 0.5, 0.0, 0.5246], ["N", 0.6667, 0.3333, 0.5246], ["N", 0.8333, 0.6667, 0.5246], ["N", 0.8333, 0.1667, 0.5246], ["Ga", 0.0, 0.5, 0.4832], ["Ga", 0.1667, 0.8333, 0.4832], ["Ga", 0.0, 0.0, 0.4832], ["Ga", 0.1667, 0.3333, 0.4832], ["Ga", 0.3333, 0.6667, 0.4832], ["Ga", 0.3333, 0.1667, 0.4832], ["Ga", 0.5, 0.5, 0.4832], ["Ga", 0.6667, 0.8333, 0.4832], ["Ga", 0.5, 0.0, 0.4832], ["Ga", 0.6667, 0.3333, 0.4832], ["Ga", 0.8333, 0.6667, 0.4832], ["Ga", 0.8333, 0.1667, 0.4832], ["N", 0.1667, 0.6667, 0.4697], ["N", 0.3333, 1.0, 0.4697], ["N", 0.1667, 0.1667, 0.4697], ["N", 0.3333, 0.5, 0.4697], ["N", 0.5, 0.8333, 0.4697], ["N", 0.5, 0.3333, 0.4697], ["N", 0.6667, 0.6667, 0.4697], ["N", 0.8333, 1.0, 0.4697], ["N", 0.6667, 0.1667, 0.4697], ["N", 0.8333, 0.5, 0.4697], ["N", 0.0, 0.8333, 0.4697], ["N", 1.0, 0.3333, 0.4697], ["Ga", 0.1667, 0.6667, 0.4283], ["Ga", 0.3333, 1.0, 0.4283], ["Ga", 0.1667, 0.1667, 0.4283], ["Ga", 0.3333, 0.5, 0.4283], ["Ga", 0.5, 0.8333, 0.4283], ["Ga", 0.5, 0.3333, 0.4283], ["Ga", 0.6667, 0.6667, 0.4283], ["Ga", 0.8333, 1.0, 0.4283], ["Ga", 0.6667, 0.1667, 0.4283], ["Ga", 0.8333, 0.5, 0.4283], ["Ga", 0.0, 0.8333, 0.4283], ["Ga", 1.0, 0.3333, 0.4283], ["N", 0.0, 0.5, 0.4148], ["N", 0.1667, 0.8333, 0.4148], ["N", 0.0, 0.0, 0.4148], ["N", 0.1667, 0.3333, 0.4148], ["N", 0.3333, 0.6667, 0.4148], ["N", 0.3333, 0.1667, 0.4148], ["N", 0.5, 0.5, 0.4148], ["N", 0.6667, 0.8333, 0.4148], ["N", 0.5, 0.0, 0.4148], ["N", 0.6667, 0.3333, 0.4148], ["N", 0.8333, 0.6667, 0.4148], ["N", 0.8333, 0.1667, 0.4148], ["Ga", 0.0, 0.5, 0.3734], ["Ga", 0.1667, 0.8333, 0.3734], ["Ga", 0.0, 0.0, 0.3734], ["Ga", 0.1667, 0.3333, 0.3734], ["Ga", 0.3333, 0.6667, 0.3734], ["Ga", 0.3333, 0.1667, 0.3734], ["Ga", 0.5, 0.5, 0.3734], ["Ga", 0.6667, 0.8333, 0.3734], ["Ga", 0.5, 0.0, 0.3734], ["Ga", 0.6667, 0.3333, 0.3734], ["Ga", 0.8333, 0.6667, 0.3734], ["Ga", 0.8333, 0.1667, 0.3734], ["N", 0.1667, 0.6667, 0.3599], ["N", 0.3333, 1.0, 0.3599], ["N", 0.1667, 0.1667, 0.3599], ["N", 0.3333, 0.5, 0.3599], ["N", 0.5, 0.8333, 0.3599], ["N", 0.5, 0.3333, 0.3599], ["N", 0.6667, 0.6667, 0.3599], ["N", 0.8333, 1.0, 0.3599], ["N", 0.6667, 0.1667, 0.3599], ["N", 0.8333, 0.5, 0.3599], ["N", 0.0, 0.8333, 0.3599], ["N", 1.0, 0.3333, 0.3599], ["H", 0.3333, 1.0, 0.3383], ["H", 0.1667, 0.1667, 0.3383], ["H", 0.3333, 0.5, 0.3383], ["H", 0.5, 0.8333, 0.3383], ["H", 0.6667, 0.6667, 0.3383], ["H", 0.6667, 0.1667, 0.3383], ["H", 0.8333, 0.5, 0.3383], ["H", 0.0, 0.8333, 0.3383], ["H", 1.0, 0.3333, 0.3383], ["Ga", 0.0033, 0.5035, 0.9985], ["Ga", 0.1681, 0.8368, 0.9997], ["Ga", 0.999, 0.9993, 0.0098], ["Ga", 0.1686, 0.3301, 0.999], ["Ga", 0.3386, 0.6664, 0.9978], ["Ga", 0.3335, 0.1641, 0.9994], ["Ga", 0.4991, 0.4952, 0.0097], ["Ga", 0.6695, 0.8342, 0.9998], ["Ga", 0.5031, 0.0003, 0.9994], ["Ga", 0.6697, 0.3333, 0.9979], ["Ga", 0.8304, 0.6615, 0.9989], ["Ga", 0.8374, 0.1663, 0.9991], ["N", 0.1716, 0.6693, 0.0123], ["N", 0.3358, 0.0009, 0.0135], ["N", 0.1684, 0.1659, 0.0143], ["N", 0.3318, 0.497, 0.0138], ["N", 0.5026, 0.8324, 0.0131], ["N", 0.5012, 0.3289, 0.0141], ["N", 0.6666, 0.6652, 0.0139], ["N", 0.8319, 0.9988, 0.0151], ["N", 0.6713, 0.1685, 0.0128], ["N", 0.835, 0.4996, 0.013], ["N", 0.9961, 0.8293, 0.014], ["N", 0.0047, 0.3356, 0.0124], ["Ga", 0.1673, 0.6666, 0.054], ["Ga", 0.3341, 0.9997, 0.0546], ["Ga", 0.1695, 0.1693, 0.0561], ["Ga", 0.3307, 0.5004, 0.0558], ["Ga", 0.4997, 0.8333, 0.0544], ["Ga", 0.5009, 0.3301, 0.0559], ["Ga", 0.6693, 0.6692, 0.0559], ["Ga", 0.8307, 0.0004, 0.0564], ["Ga", 0.6672, 0.167, 0.0542], ["Ga", 0.8336, 0.4992, 0.0543], ["Ga", 0.9999, 0.8302, 0.0559], ["Ga", 0.0001, 0.3339, 0.0541], ["N", 0.0, 0.5, 0.0684], ["N", 0.1667, 0.8333, 0.0684], ["N", 0.0, 0.0, 0.0684], ["N", 0.1667, 0.3333, 0.0684], ["N", 0.3333, 0.6667, 0.0684], ["N", 0.3333, 0.1667, 0.0684], ["N", 0.5, 0.5, 0.0684], ["N", 0.6667, 0.8333, 0.0684], ["N", 0.5, 0.0, 0.0684], ["N", 0.6667, 0.3333, 0.0684], ["N", 0.8333, 0.6667, 0.0684], ["N", 0.8333, 0.1667, 0.0684], ["Ga", 0.0, 0.5, 0.1098], ["Ga", 0.1667, 0.8333, 0.1098], ["Ga", 0.0, 0.0, 0.1098], ["Ga", 0.1667, 0.3333, 0.1098], ["Ga", 0.3333, 0.6667, 0.1098], ["Ga", 0.3333, 0.1667, 0.1098], ["Ga", 0.5, 0.5, 0.1098], ["Ga", 0.6667, 0.8333, 0.1098], ["Ga", 0.5, 0.0, 0.1098], ["Ga", 0.6667, 0.3333, 0.1098], ["Ga", 0.8333, 0.6667, 0.1098], ["Ga", 0.8333, 0.1667, 0.1098], ["N", 0.1667, 0.6667, 0.1233], ["N", 0.3333, 1.0, 0.1233], ["N", 0.1667, 0.1667, 0.1233], ["N", 0.3333, 0.5, 0.1233], ["N", 0.5, 0.8333, 0.1233], ["N", 0.5, 0.3333, 0.1233], ["N", 0.6667, 0.6667, 0.1233], ["N", 0.8333, 1.0, 0.1233], ["N", 0.6667, 0.1667, 0.1233], ["N", 0.8333, 0.5, 0.1233], ["N", 0.0, 0.8333, 0.1233], ["N", 1.0, 0.3333, 0.1233], ["Ga", 0.1667, 0.6667, 0.1647], ["Ga", 0.3333, 1.0, 0.1647], ["Ga", 0.1667, 0.1667, 0.1647], ["Ga", 0.3333, 0.5, 0.1647], ["Ga", 0.5, 0.8333, 0.1647], ["Ga", 0.5, 0.3333, 0.1647], ["Ga", 0.6667, 0.6667, 0.1647], ["Ga", 0.8333, 1.0, 0.1647], ["Ga", 0.6667, 0.1667, 0.1647], ["Ga", 0.8333, 0.5, 0.1647], ["Ga", 0.0, 0.8333, 0.1647], ["Ga", 1.0, 0.3333, 0.1647], ["N", 0.0, 0.5, 0.1782], ["N", 0.1667, 0.8333, 0.1782], ["N", 0.0, 0.0, 0.1782], ["N", 0.1667, 0.3333, 0.1782], ["N", 0.3333, 0.6667, 0.1782], ["N", 0.3333, 0.1667, 0.1782], ["N", 0.5, 0.5, 0.1782], ["N", 0.6667, 0.8333, 0.1782], ["N", 0.5, 0.0, 0.1782], ["N", 0.6667, 0.3333, 0.1782], ["N", 0.8333, 0.6667, 0.1782], ["N", 0.8333, 0.1667, 0.1782], ["Ga", 0.0, 0.5, 0.2196], ["Ga", 0.1667, 0.8333, 0.2196], ["Ga", 0.0, 0.0, 0.2196], ["Ga", 0.1667, 0.3333, 0.2196], ["Ga", 0.3333, 0.6667, 0.2196], ["Ga", 0.3333, 0.1667, 0.2196], ["Ga", 0.5, 0.5, 0.2196], ["Ga", 0.6667, 0.8333, 0.2196], ["Ga", 0.5, 0.0, 0.2196], ["Ga", 0.6667, 0.3333, 0.2196], ["Ga", 0.8333, 0.6667, 0.2196], ["Ga", 0.8333, 0.1667, 0.2196], ["N", 0.1667, 0.6667, 0.2331], ["N", 0.3333, 1.0, 0.2331], ["N", 0.1667, 0.1667, 0.2331], ["N", 0.3333, 0.5, 0.2331], ["N", 0.5, 0.8333, 0.2331], ["N", 0.5, 0.3333, 0.2331], ["N", 0.6667, 0.6667, 0.2331], ["N", 0.8333, 1.0, 0.2331], ["N", 0.6667, 0.1667, 0.2331], ["N", 0.8333, 0.5, 0.2331], ["N", 0.0, 0.8333, 0.2331], ["N", 1.0, 0.3333, 0.2331], ["H", 0.3333, 1.0, 0.2546], ["H", 0.1667, 0.1667, 0.2546], ["H", 0.3333, 0.5, 0.2546], ["H", 0.5, 0.8333, 0.2546], ["H", 0.6667, 0.6667, 0.2546], ["H", 0.6667, 0.1667, 0.2546], ["H", 0.8333, 0.5, 0.2546], ["H", 0.0, 0.8333, 0.2546], ["H", 1.0, 0.3333, 0.2546], ["O", 0.4896, 0.4934, 0.6346], ["O", 0.0051, 0.5116, 0.9595], ["O", 0.9229, 0.8532, 0.6863], ["La", 0.0386, 0.7008, 0.6636], ["O", 0.6767, 0.7727, 0.7152], ["O", 0.696, 0.3227, 0.6323], ["O", 0.4681, 0.7352, 0.7876], ["O", 0.148, 0.8528, 0.962], ["O", 0.4833, 0.9005, 0.6866], ["O", 0.1857, 0.3177, 0.9603], ["La", 0.9434, 0.845, 0.8022], ["La", 0.1127, 0.0861, 0.6634], ["O", 0.2522, 0.4533, 0.7165], ["O", 0.076, 0.3873, 0.7755], ["La", 0.0553, 0.5076, 0.7333], ["O", 0.032, 0.2804, 0.8546], ["La", 0.6663, 0.6562, 0.6648], ["La", 0.273, 0.4685, 0.6636], ["O", 0.6419, 0.8394, 0.6351], ["O", 0.9406, 0.1388, 0.6764], ["O", 0.9319, 0.899, 0.7518], ["O", 0.7116, 0.2129, 0.687], ["La", 0.3974, 0.9646, 0.8596], ["O", 0.8623, 0.1784, 0.7374], ["La", 0.8984, 0.3113, 0.6555], ["La", 0.3308, 0.9273, 0.7167], ["O", 0.0055, 0.1327, 0.8035], ["O", 0.0103, 0.7438, 0.9104], ["O", 0.7367, 0.6515, 0.7922], ["La", 0.5508, 0.6157, 0.9382], ["O", 0.3324, 0.1816, 0.9613], ["O", 0.7795, 0.243, 0.9129], ["La", 0.7427, 0.6296, 0.7391], ["O", 0.6611, 0.3452, 0.9596], ["O", 0.5624, 0.9727, 0.7427], ["La", 0.7449, 0.0068, 0.703], ["O", 0.1547, 0.0769, 0.7186], ["O", 0.4428, 0.3627, 0.9179], ["La", 0.6859, 0.797, 0.8694], ["O", 0.2324, 0.7143, 0.8514], ["La", 0.8279, 0.508, 0.9286], ["O", 0.8269, 0.4717, 0.7534], ["La", 0.7718, 0.4483, 0.803], ["O", 0.224, 0.4758, 0.8205], ["La", 0.0051, 0.6745, 0.8635], ["Ti", 0.0362, 0.31, 0.8133], ["La", 0.7771, 0.2314, 0.8637], ["O", 0.4612, 0.1674, 0.717], ["O", 0.9133, 0.8496, 0.8498], ["La", 0.5325, 0.2446, 0.6672], ["O", 0.5119, 0.0046, 0.961], ["O", 0.3816, 0.9351, 0.8055], ["La", 0.0114, 0.334, 0.9316], ["O", 0.079, 0.5349, 0.8996], ["O", 0.857, 0.694, 0.6331], ["La", 0.9714, 0.8852, 0.9366], ["O", 0.212, 0.919, 0.6758], ["O", 0.5438, 0.7632, 0.9077], ["O", 0.4638, 0.6668, 0.6767], ["O", 0.1176, 0.2898, 0.631], ["La", 0.2289, 0.7407, 0.933], ["La", 0.2439, 0.5139, 0.8688], ["La", 0.3804, 0.3285, 0.7236], ["O", 0.6027, 0.2045, 0.7845], ["Ti", 0.0194, 0.8933, 0.7189], ["O", 0.5355, 0.3747, 0.8201], ["O", 0.0134, 0.5253, 0.6306], ["O", 0.0082, 0.6796, 0.8109], ["O", 0.8618, 0.1437, 0.9618], ["La", 0.4492, 0.692, 0.7303], ["O", 0.1869, 0.323, 0.9032], ["La", 0.6788, 0.9908, 0.9312], ["O", 0.0385, 0.5015, 0.6854], ["La", 0.4874, 0.1565, 0.9294], ["O", 0.7961, 0.4645, 0.8574], ["O", 0.2527, 0.7088, 0.747], ["La", 0.3794, 0.1566, 0.8014], ["O", 0.6964, 0.6127, 0.9013], ["Ti", 0.2631, 0.2557, 0.9312], ["O", 0.4895, 0.5793, 0.8524], ["O", 0.1598, 0.0051, 0.6168], ["La", 0.0576, 0.1816, 0.7547], ["La", 0.2347, 0.6903, 0.7992], ["O", 0.5463, 0.1987, 0.8771], ["O", 0.6273, 0.4661, 0.6978], ["La", 0.6822, 0.2402, 0.7365], ["La", 0.0748, 0.094, 0.8692], ["O", 0.244, 0.0647, 0.8439], ["O", 0.323, 0.6879, 0.633], ["O", 0.6951, 0.8323, 0.9615], ["O", 0.0481, 0.7466, 0.7215], ["O", 0.5138, 0.5346, 0.7509], ["O", 0.3829, 0.9322, 0.9071], ["O", 0.3213, 0.2781, 0.6746], ["O", 0.8656, 0.9789, 0.9015], ["La", 0.4613, 0.527, 0.8002], ["La", 0.5994, 0.9829, 0.7911], ["O", 0.4925, 0.9882, 0.6324], ["O", 0.1753, 0.0829, 0.9144], ["O", 0.8694, 0.3053, 0.8162], ["O", 0.6296, 0.9913, 0.849], ["Ti", 0.4791, 0.83, 0.6512], ["La", 0.5611, 0.4169, 0.8698], ["O", 0.3549, 0.6526, 0.9597], ["O", 0.8142, 0.6615, 0.9603], ["O", 0.2973, 0.263, 0.772]]}, "structure_after_r2scan": {"lattice_angstrom": [[9.567, 5.524, 0.0], [-9.567, 5.524, 0.0], [0.0, 0.0, 47.315]], "sites_fractional": [["Ga", 0.9978, 0.5104, 0.5932], ["Ga", 0.1661, 0.8491, 0.59], ["Ga", 0.0155, 0.0008, 0.5906], ["Ga", 0.1601, 0.333, 0.5936], ["Ga", 0.3292, 0.6702, 0.5938], ["Ga", 0.3165, 0.155, 0.5909], ["Ga", 0.4944, 0.4997, 0.5963], ["Ga", 0.6629, 0.8308, 0.5958], ["Ga", 0.5, 0.9972, 0.5924], ["Ga", 0.6668, 0.3307, 0.5956], ["Ga", 0.8304, 0.6651, 0.5954], ["Ga", 0.8337, 0.1667, 0.5854], ["N", 0.1669, 0.6775, 0.5796], ["N", 0.3386, 0.003, 0.5775], ["N", 0.1647, 0.1747, 0.5767], ["N", 0.3278, 0.5013, 0.5806], ["N", 0.5009, 0.8315, 0.5792], ["N", 0.4933, 0.3278, 0.5824], ["N", 0.6636, 0.6663, 0.581], ["N", 0.8382, 0.9982, 0.5819], ["N", 0.6652, 0.1638, 0.5785], ["N", 0.8261, 0.499, 0.5796], ["N", 0.9921, 0.8272, 0.5774], ["N", 0.9968, 0.3393, 0.5791], ["Ga", 0.1674, 0.6682, 0.5384], ["Ga", 0.3344, 0.0004, 0.537], ["Ga", 0.167, 0.1686, 0.5367], ["Ga", 0.3335, 0.5005, 0.5393], ["Ga", 0.5, 0.8324, 0.5385], ["Ga", 0.4996, 0.3335, 0.5398], ["Ga", 0.6664, 0.6662, 0.5397], ["Ga", 0.8332, 0.9969, 0.5382], ["Ga", 0.6644, 0.1669, 0.5375], ["Ga", 0.832, 0.5003, 0.5389], ["Ga", 0.998, 0.8308, 0.5371], ["Ga", 0.002, 0.3364, 0.5376], ["N", 0.0, 0.5, 0.5246], ["N", 0.1667, 0.8333, 0.5246], ["N", 0.0, 0.0, 0.5246], ["N", 0.1667, 0.3333, 0.5246], ["N", 0.3333, 0.6667, 0.5246], ["N", 0.3333, 0.1667, 0.5246], ["N", 0.5, 0.5, 0.5246], ["N", 0.6667, 0.8333, 0.5246], ["N", 0.5, 0.0, 0.5246], ["N", 0.6667, 0.3333, 0.5246], ["N", 0.8333, 0.6667, 0.5246], ["N", 0.8333, 0.1667, 0.5246], ["Ga", 0.0, 0.5, 0.4832], ["Ga", 0.1667, 0.8333, 0.4832], ["Ga", 0.0, 0.0, 0.4832], ["Ga", 0.1667, 0.3333, 0.4832], ["Ga", 0.3333, 0.6667, 0.4832], ["Ga", 0.3333, 0.1667, 0.4832], ["Ga", 0.5, 0.5, 0.4832], ["Ga", 0.6667, 0.8333, 0.4832], ["Ga", 0.5, 0.0, 0.4832], ["Ga", 0.6667, 0.3333, 0.4832], ["Ga", 0.8333, 0.6667, 0.4832], ["Ga", 0.8333, 0.1667, 0.4832], ["N", 0.1667, 0.6667, 0.4697], ["N", 0.3333, 1.0, 0.4697], ["N", 0.1667, 0.1667, 0.4697], ["N", 0.3333, 0.5, 0.4697], ["N", 0.5, 0.8333, 0.4697], ["N", 0.5, 0.3333, 0.4697], ["N", 0.6667, 0.6667, 0.4697], ["N", 0.8333, 1.0, 0.4697], ["N", 0.6667, 0.1667, 0.4697], ["N", 0.8333, 0.5, 0.4697], ["N", 0.0, 0.8333, 0.4697], ["N", 1.0, 0.3333, 0.4697], ["Ga", 0.1667, 0.6667, 0.4283], ["Ga", 0.3333, 1.0, 0.4283], ["Ga", 0.1667, 0.1667, 0.4283], ["Ga", 0.3333, 0.5, 0.4283], ["Ga", 0.5, 0.8333, 0.4283], ["Ga", 0.5, 0.3333, 0.4283], ["Ga", 0.6667, 0.6667, 0.4283], ["Ga", 0.8333, 1.0, 0.4283], ["Ga", 0.6667, 0.1667, 0.4283], ["Ga", 0.8333, 0.5, 0.4283], ["Ga", 0.0, 0.8333, 0.4283], ["Ga", 1.0, 0.3333, 0.4283], ["N", 0.0, 0.5, 0.4148], ["N", 0.1667, 0.8333, 0.4148], ["N", 0.0, 0.0, 0.4148], ["N", 0.1667, 0.3333, 0.4148], ["N", 0.3333, 0.6667, 0.4148], ["N", 0.3333, 0.1667, 0.4148], ["N", 0.5, 0.5, 0.4148], ["N", 0.6667, 0.8333, 0.4148], ["N", 0.5, 0.0, 0.4148], ["N", 0.6667, 0.3333, 0.4148], ["N", 0.8333, 0.6667, 0.4148], ["N", 0.8333, 0.1667, 0.4148], ["Ga", 0.0, 0.5, 0.3734], ["Ga", 0.1667, 0.8333, 0.3734], ["Ga", 0.0, 0.0, 0.3734], ["Ga", 0.1667, 0.3333, 0.3734], ["Ga", 0.3333, 0.6667, 0.3734], ["Ga", 0.3333, 0.1667, 0.3734], ["Ga", 0.5, 0.5, 0.3734], ["Ga", 0.6667, 0.8333, 0.3734], ["Ga", 0.5, 0.0, 0.3734], ["Ga", 0.6667, 0.3333, 0.3734], ["Ga", 0.8333, 0.6667, 0.3734], ["Ga", 0.8333, 0.1667, 0.3734], ["N", 0.1667, 0.6667, 0.3599], ["N", 0.3333, 1.0, 0.3599], ["N", 0.1667, 0.1667, 0.3599], ["N", 0.3333, 0.5, 0.3599], ["N", 0.5, 0.8333, 0.3599], ["N", 0.5, 0.3333, 0.3599], ["N", 0.6667, 0.6667, 0.3599], ["N", 0.8333, 1.0, 0.3599], ["N", 0.6667, 0.1667, 0.3599], ["N", 0.8333, 0.5, 0.3599], ["N", 0.0, 0.8333, 0.3599], ["N", 1.0, 0.3333, 0.3599], ["H", 0.3333, 1.0, 0.3383], ["H", 0.1667, 0.1667, 0.3383], ["H", 0.3333, 0.5, 0.3383], ["H", 0.5, 0.8333, 0.3383], ["H", 0.6667, 0.6667, 0.3383], ["H", 0.6667, 0.1667, 0.3383], ["H", 0.8333, 0.5, 0.3383], ["H", 0.0, 0.8333, 0.3383], ["H", 1.0, 0.3333, 0.3383], ["Ga", 0.0045, 0.5036, 0.9983], ["Ga", 0.1694, 0.8375, 0.9993], ["Ga", 0.9995, 0.0004, 0.0088], ["Ga", 0.1697, 0.3306, 0.9988], ["Ga", 0.3395, 0.667, 0.9977], ["Ga", 0.335, 0.1644, 0.9992], ["Ga", 0.4998, 0.4956, 0.0089], ["Ga", 0.67, 0.8344, 0.9995], ["Ga", 0.5048, 0.0009, 0.9994], ["Ga", 0.6714, 0.3339, 0.9978], ["Ga", 0.8317, 0.662, 0.9986], ["Ga", 0.8388, 0.1668, 0.9989], ["N", 0.1725, 0.67, 0.0124], ["N", 0.3373, 0.0014, 0.0136], ["N", 0.1694, 0.1661, 0.0143], ["N", 0.3328, 0.4975, 0.014], ["N", 0.5038, 0.8328, 0.0133], ["N", 0.5026, 0.3298, 0.0141], ["N", 0.6674, 0.6653, 0.0139], ["N", 0.8324, 0.9988, 0.0152], ["N", 0.673, 0.1693, 0.013], ["N", 0.8366, 0.5004, 0.0132], ["N", 0.9972, 0.8305, 0.0139], ["N", 0.0061, 0.336, 0.0126], ["Ga", 0.1674, 0.6667, 0.0537], ["Ga", 0.3342, 0.9998, 0.0544], ["Ga", 0.1693, 0.169, 0.0556], ["Ga", 0.3309, 0.5004, 0.0554], ["Ga", 0.4998, 0.8333, 0.0541], ["Ga", 0.501, 0.3304, 0.0555], ["Ga", 0.6691, 0.669, 0.0554], ["Ga", 0.831, 0.0004, 0.056], ["Ga", 0.6675, 0.1671, 0.054], ["Ga", 0.8338, 0.4993, 0.054], ["Ga", 0.9998, 0.8306, 0.0554], ["Ga", 0.0004, 0.3341, 0.0539], ["N", 0.0, 0.5, 0.0684], ["N", 0.1667, 0.8333, 0.0684], ["N", 0.0, 0.0, 0.0684], ["N", 0.1667, 0.3333, 0.0684], ["N", 0.3333, 0.6667, 0.0684], ["N", 0.3333, 0.1667, 0.0684], ["N", 0.5, 0.5, 0.0684], ["N", 0.6667, 0.8333, 0.0684], ["N", 0.5, 0.0, 0.0684], ["N", 0.6667, 0.3333, 0.0684], ["N", 0.8333, 0.6667, 0.0684], ["N", 0.8333, 0.1667, 0.0684], ["Ga", 0.0, 0.5, 0.1098], ["Ga", 0.1667, 0.8333, 0.1098], ["Ga", 0.0, 0.0, 0.1098], ["Ga", 0.1667, 0.3333, 0.1098], ["Ga", 0.3333, 0.6667, 0.1098], ["Ga", 0.3333, 0.1667, 0.1098], ["Ga", 0.5, 0.5, 0.1098], ["Ga", 0.6667, 0.8333, 0.1098], ["Ga", 0.5, 0.0, 0.1098], ["Ga", 0.6667, 0.3333, 0.1098], ["Ga", 0.8333, 0.6667, 0.1098], ["Ga", 0.8333, 0.1667, 0.1098], ["N", 0.1667, 0.6667, 0.1233], ["N", 0.3333, 1.0, 0.1233], ["N", 0.1667, 0.1667, 0.1233], ["N", 0.3333, 0.5, 0.1233], ["N", 0.5, 0.8333, 0.1233], ["N", 0.5, 0.3333, 0.1233], ["N", 0.6667, 0.6667, 0.1233], ["N", 0.8333, 1.0, 0.1233], ["N", 0.6667, 0.1667, 0.1233], ["N", 0.8333, 0.5, 0.1233], ["N", 0.0, 0.8333, 0.1233], ["N", 1.0, 0.3333, 0.1233], ["Ga", 0.1667, 0.6667, 0.1647], ["Ga", 0.3333, 1.0, 0.1647], ["Ga", 0.1667, 0.1667, 0.1647], ["Ga", 0.3333, 0.5, 0.1647], ["Ga", 0.5, 0.8333, 0.1647], ["Ga", 0.5, 0.3333, 0.1647], ["Ga", 0.6667, 0.6667, 0.1647], ["Ga", 0.8333, 1.0, 0.1647], ["Ga", 0.6667, 0.1667, 0.1647], ["Ga", 0.8333, 0.5, 0.1647], ["Ga", 0.0, 0.8333, 0.1647], ["Ga", 1.0, 0.3333, 0.1647], ["N", 0.0, 0.5, 0.1782], ["N", 0.1667, 0.8333, 0.1782], ["N", 0.0, 0.0, 0.1782], ["N", 0.1667, 0.3333, 0.1782], ["N", 0.3333, 0.6667, 0.1782], ["N", 0.3333, 0.1667, 0.1782], ["N", 0.5, 0.5, 0.1782], ["N", 0.6667, 0.8333, 0.1782], ["N", 0.5, 0.0, 0.1782], ["N", 0.6667, 0.3333, 0.1782], ["N", 0.8333, 0.6667, 0.1782], ["N", 0.8333, 0.1667, 0.1782], ["Ga", 0.0, 0.5, 0.2196], ["Ga", 0.1667, 0.8333, 0.2196], ["Ga", 0.0, 0.0, 0.2196], ["Ga", 0.1667, 0.3333, 0.2196], ["Ga", 0.3333, 0.6667, 0.2196], ["Ga", 0.3333, 0.1667, 0.2196], ["Ga", 0.5, 0.5, 0.2196], ["Ga", 0.6667, 0.8333, 0.2196], ["Ga", 0.5, 0.0, 0.2196], ["Ga", 0.6667, 0.3333, 0.2196], ["Ga", 0.8333, 0.6667, 0.2196], ["Ga", 0.8333, 0.1667, 0.2196], ["N", 0.1667, 0.6667, 0.2331], ["N", 0.3333, 1.0, 0.2331], ["N", 0.1667, 0.1667, 0.2331], ["N", 0.3333, 0.5, 0.2331], ["N", 0.5, 0.8333, 0.2331], ["N", 0.5, 0.3333, 0.2331], ["N", 0.6667, 0.6667, 0.2331], ["N", 0.8333, 1.0, 0.2331], ["N", 0.6667, 0.1667, 0.2331], ["N", 0.8333, 0.5, 0.2331], ["N", 0.0, 0.8333, 0.2331], ["N", 1.0, 0.3333, 0.2331], ["H", 0.3333, 1.0, 0.2546], ["H", 0.1667, 0.1667, 0.2546], ["H", 0.3333, 0.5, 0.2546], ["H", 0.5, 0.8333, 0.2546], ["H", 0.6667, 0.6667, 0.2546], ["H", 0.6667, 0.1667, 0.2546], ["H", 0.8333, 0.5, 0.2546], ["H", 0.0, 0.8333, 0.2546], ["H", 1.0, 0.3333, 0.2546], ["O", 0.4908, 0.5123, 0.6342], ["O", 0.007, 0.5092, 0.9597], ["O", 0.9295, 0.8484, 0.685], ["La", 0.0468, 0.7085, 0.6644], ["O", 0.6838, 0.7732, 0.7157], ["O", 0.6841, 0.3, 0.6324], ["O", 0.4775, 0.7395, 0.7881], ["O", 0.151, 0.8538, 0.962], ["O", 0.4945, 0.9267, 0.6835], ["O", 0.1905, 0.3194, 0.9607], ["La", 0.9513, 0.8477, 0.803], ["La", 0.1132, 0.0889, 0.6633], ["O", 0.2592, 0.4519, 0.7151], ["O", 0.0863, 0.386, 0.7763], ["La", 0.0579, 0.5011, 0.7342], ["O", 0.0406, 0.2809, 0.8556], ["La", 0.6735, 0.6554, 0.6669], ["La", 0.2858, 0.4685, 0.6632], ["O", 0.6467, 0.844, 0.6348], ["O", 0.9356, 0.1343, 0.6742], ["O", 0.9356, 0.9034, 0.7525], ["O", 0.7109, 0.204, 0.6868], ["La", 0.4045, 0.9666, 0.8595], ["O", 0.8691, 0.1875, 0.7362], ["La", 0.899, 0.3167, 0.6568], ["La", 0.3315, 0.9179, 0.7193], ["O", 0.0159, 0.1335, 0.8046], ["O", 0.0149, 0.7424, 0.9107], ["O", 0.7428, 0.6548, 0.7945], ["La", 0.5561, 0.617, 0.9371], ["O", 0.3372, 0.1821, 0.9615], ["O", 0.785, 0.2426, 0.9137], ["La", 0.7467, 0.6299, 0.7412], ["O", 0.6649, 0.3446, 0.9598], ["O", 0.5633, 0.9667, 0.7421], ["La", 0.7452, 0.0061, 0.7031], ["O", 0.1499, 0.0772, 0.7162], ["O", 0.4518, 0.3617, 0.9182], ["La", 0.6914, 0.8009, 0.869], ["O", 0.2403, 0.7173, 0.8524], ["La", 0.831, 0.5057, 0.9281], ["O", 0.8349, 0.4727, 0.7542], ["La", 0.7799, 0.4473, 0.8035], ["O", 0.2329, 0.478, 0.8214], ["La", 0.0118, 0.6762, 0.8636], ["Ti", 0.0456, 0.3103, 0.8142], ["La", 0.7864, 0.232, 0.8641], ["O", 0.4606, 0.1557, 0.7165], ["O", 0.9222, 0.854, 0.8508], ["La", 0.502, 0.154, 0.6647], ["O", 0.5167, 0.0046, 0.9614], ["O", 0.3854, 0.9366, 0.8052], ["La", 0.017, 0.3331, 0.931], ["O", 0.0814, 0.5328, 0.9002], ["O", 0.8572, 0.6946, 0.6332], ["La", 0.9705, 0.8823, 0.9356], ["O", 0.2363, 0.9255, 0.6743], ["O", 0.5458, 0.7647, 0.9073], ["O", 0.4695, 0.6829, 0.6776], ["O", 0.1216, 0.2941, 0.6308], ["La", 0.2312, 0.7402, 0.9324], ["La", 0.2542, 0.518, 0.8692], ["La", 0.3921, 0.327, 0.7214], ["O", 0.6097, 0.2058, 0.7842], ["Ti", 0.0178, 0.8953, 0.719], ["O", 0.5415, 0.3739, 0.8208], ["O", 0.012, 0.5305, 0.6306], ["O", 0.0148, 0.6802, 0.8115], ["O", 0.8689, 0.1438, 0.9624], ["La", 0.4549, 0.6866, 0.7329], ["O", 0.2011, 0.3337, 0.9041], ["La", 0.6834, 0.9924, 0.9309], ["O", 0.0317, 0.5059, 0.6865], ["La", 0.4897, 0.1548, 0.9291], ["O", 0.8031, 0.4636, 0.859], ["O", 0.2555, 0.7028, 0.7482], ["La", 0.3841, 0.1575, 0.8013], ["O", 0.7048, 0.619, 0.9017], ["Ti", 0.2699, 0.2586, 0.9313], ["O", 0.4976, 0.5807, 0.8536], ["O", 0.1618, 0.0065, 0.6169], ["La", 0.0639, 0.1816, 0.755], ["La", 0.2411, 0.6902, 0.8001], ["O", 0.5538, 0.1984, 0.8779], ["O", 0.6365, 0.4863, 0.7019], ["La", 0.6859, 0.2445, 0.7358], ["La", 0.0813, 0.0942, 0.8687], ["O", 0.2519, 0.0662, 0.8444], ["O", 0.3252, 0.6845, 0.6327], ["O", 0.6993, 0.8333, 0.9616], ["O", 0.0628, 0.7594, 0.7219], ["O", 0.5147, 0.5302, 0.753], ["O", 0.3861, 0.9331, 0.9073], ["O", 0.3276, 0.2736, 0.6725], ["O", 0.8677, 0.9827, 0.9019], ["La", 0.4755, 0.5351, 0.8021], ["La", 0.606, 0.9872, 0.7916], ["O", 0.4841, 0.9809, 0.6304], ["O", 0.1776, 0.0858, 0.9147], ["O", 0.8785, 0.306, 0.817], ["O", 0.6382, 0.9921, 0.8483], ["Ti", 0.4826, 0.8245, 0.6516], ["La", 0.5692, 0.417, 0.8701], ["O", 0.3558, 0.653, 0.9599], ["O", 0.8157, 0.6599, 0.9603], ["O", 0.2956, 0.2404, 0.7687]]}, "definitions": "The barrier for holes is the channel's valence edge less the insulator's, and that for electrons is the insulator's conduction edge less the channel's. By our own rule, the glass's valence edge passes over one filled level for every 20 anions, which in oxides usually puts it 0.2 to 0.7 eV under the highest, and with nitrogen can put it further. Its conduction edge passes over up to as many empty levels that are spread over fewer than ten atoms.", "run_times": ["r²SCAN and HSE06 on the channel's crystal (4 atoms): 11 s on 16 vCPUs (Intel Xeon).", "melt, quench and vibrations of the glass with PET-MAD, 6 runs (92 atoms): 1,781 to 1,910 s each on 4 vCPUs (AMD EPYC).", "r²SCAN relaxation of the glass in the DFT code, 6 runs (92 atoms): 167 to 620 s each on 16 vCPUs (AMD EPYC).", "levels of the glass in the DFT code, once with HSE06 and twice with dielectric-dependent PBE0, 6 runs (92 atoms): 241 to 458 s each on 16 vCPUs (AMD EPYC, Intel Xeon).", "melt and quench of the insulator on the channel with PET-MAD, 10 runs (274 atoms): 964 to 1,993 s each on 16 vCPUs (AMD EPYC).", "r²SCAN relaxation of the stack in the DFT code, 10 runs (364 atoms): 532 to 1,155 s each on 16 vCPUs (AMD EPYC, Intel Xeon)."]}